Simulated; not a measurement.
{"material": "amorphous Hf₇₀Lu₃₀ oxynitride with 50% N", "nominal_atomic_percent": {"Hf": 28.23, "Lu": 12.1, "N": 29.84, "O": 29.84}, "how_its_cells_were_made": "The learned potential PET-MAD-S 1.6 cooled 6 melts of about 101 atoms (starting temperature 4400 to 4500 K) at 98 to 300 K/ps, with its pressure corrected to DFT's, to 45% of their starting temperature, and then to 300 K in a few ps. VASP, in r²SCAN+rVV10 without spin, then relaxed each glass's atoms and volume at 0 K. Springs kept the hot anions from pairing. So fast a quench leaves more disorder than a real glass has, and the composition may really crystallise or unmix.", "cell": "Number 5 of 6. One cell's values scatter about the glass's.", "atoms_in_the_cell": {"Hf": 29, "Lu": 12, "N": 30, "O": 31}, "structure": {"method": "A learned potential's quench, last relaxed in r²SCAN+rVV10 by our DFT code.", "cubic_cell_side_angstrom": 11.07, "positions_angstrom": {"Hf": [[6.76, 6.8, 9.84], [10.26, 7.31, 4.97], [9.86, 1.98, 0.13], [9.26, 9.79, 0.15], [1.24, 5.27, 0.98], [4.02, 8.26, 8.14], [0.84, 8.04, 2.08], [1.66, 5.77, 7.45], [4.33, 6.27, 1.7], [7.33, 5.27, 4.26], [9.25, 6.68, 0.98], [6.93, 1.2, 1.41], [7.46, 1.81, 4.75], [2.46, 11.0, 7.28], [4.23, 3.3, 3.19], [1.25, 10.66, 10.12], [1.62, 4.98, 4.0], [10.04, 4.12, 5.8], [4.47, 0.23, 3.42], [5.43, 10.59, 6.49], [7.07, 7.39, 6.83], [9.82, 8.68, 8.14], [0.33, 2.3, 8.32], [6.6, 8.52, 3.56], [9.27, 10.12, 3.06], [1.49, 2.08, 5.29], [1.32, 7.73, 10.07], [6.96, 4.39, 0.92], [2.73, 8.49, 4.8]], "Lu": [[7.89, 0.82, 8.62], [2.12, 2.26, 0.88], [9.82, 5.52, 9.07], [9.8, 3.88, 2.67], [3.51, 9.37, 0.91], [4.27, 2.64, 6.75], [6.95, 4.17, 7.57], [10.29, 11.05, 6.22], [4.41, 5.69, 5.65], [6.31, 9.42, 0.44], [4.57, 1.6, 10.04], [4.17, 4.83, 9.42]], "N": [[8.21, 5.51, 2.35], [2.51, 7.01, 0.85], [0.2, 5.95, 2.58], [5.87, 6.11, 7.97], [9.44, 2.13, 9.27], [2.83, 4.34, 2.04], [0.55, 5.75, 5.67], [5.42, 5.62, 0.05], [10.95, 6.38, 10.89], [8.13, 5.37, 10.59], [8.82, 10.34, 7.62], [7.6, 0.07, 10.69], [8.74, 6.09, 5.52], [8.37, 2.69, 1.41], [5.35, 8.05, 1.99], [9.95, 8.52, 1.77], [10.71, 2.2, 6.39], [3.18, 3.77, 4.83], [6.16, 6.97, 4.89], [5.96, 8.95, 7.46], [7.57, 10.15, 2.21], [2.5, 9.42, 8.97], [1.4, 9.34, 0.64], [6.0, 1.76, 3.31], [8.51, 3.5, 4.52], [10.66, 9.28, 9.9], [2.23, 2.05, 7.22], [0.35, 3.42, 4.09], [3.6, 9.57, 6.34], [8.42, 7.23, 8.43]], "O": [[1.33, 0.07, 5.44], [3.13, 1.6, 2.71], [0.63, 4.34, 8.47], [0.57, 0.13, 8.13], [10.63, 8.74, 6.27], [5.08, 10.99, 1.36], [5.99, 4.07, 5.66], [7.95, 8.09, 0.04], [0.85, 8.47, 4.04], [5.13, 8.37, 10.06], [3.25, 9.61, 3.18], [0.12, 3.43, 0.94], [5.46, 3.12, 8.64], [2.83, 6.61, 9.1], [5.85, 10.1, 4.52], [8.98, 0.49, 4.5], [0.72, 1.56, 10.4], [8.65, 8.58, 4.24], [9.02, 4.25, 7.55], [0.31, 7.07, 8.32], [5.81, 2.6, 0.47], [3.19, 3.18, 10.38], [3.2, 6.67, 3.93], [4.42, 0.59, 8.02], [4.08, 0.99, 5.28], [3.03, 7.15, 6.52], [5.58, 4.81, 2.77], [6.73, 1.38, 6.6], [10.08, 0.22, 1.27], [3.42, 4.64, 7.37], [2.99, 0.41, 10.97]]}}, "density": {"method": "The volume that VASP's r²SCAN+rVV10 gave after the learned potential's quench.", "known_error": "It was 4% from the measured density (root mean square) in 45 oxide glasses and dense films.", "g_per_cm3": 10.0}, "thermal_conductivity": {"method": "Calculated by the harmonic theory of Allen and Feldman, in r²SCAN+rVV10 without spin, by our plane-wave PAW DFT code. That relaxed the cell's atoms again at its volume, to 0.003 eV/Å, and found its force constants by perturbation theory, at 500 eV and Γ. They were interpolated to 4×4×4 wavevectors, with the long-ranged forces of the Born charges. A mode's diffusivity sums its couplings to the others by the heat flux, and we gave that sum's delta function a Gaussian's standard deviation of 1 meV, which is four spacings of the lower half of the modes. The modes have Bose–Einstein statistics, and the structure is frozen at every temperature. Anharmonicity, the long free paths of sound waves, any electrons' heat and a film's interfaces are left out.", "known_error": "It usually reads low, and it failed its check on films. For about 55 bulk oxide glasses at room temperature, it gave a median 0.8 of the measured value, and 0.65 to 1.1 for eight in ten. About a quarter of those were measured as diffusivities, which we multiplied by our own heat capacities. For 19 oxide and nitride films the median was 0.8 too, but that range was 0.5 to 1.6, and it predicted the changes between one laboratory's films no better than assuming none. In–Zn and In–Ga–Zn oxides read 0.45 to 0.75, and no oxide of Hf or Zr could be checked. Other temperatures are nearly unchecked, and the cold values can be much lower still, as Si₃N₄'s was at 100 K.", "at_300_k_w_per_m_k": 0.76, "along_x_y_and_z_at_300_k_w_per_m_k": [0.758, 0.763, 0.761], "by_temperature_w_per_m_k": {"100 K": 0.399, "150 K": 0.531, "200 K": 0.633, "250 K": 0.707, "300 K": 0.76, "400 K": 0.827, "500 K": 0.863, "600 K": 0.885}}, "dielectric_response": {"method": "Perturbation theory in r²SCAN+rVV10 by our DFT code, on a shifted 2×2×2 mesh, with the ions' part from the harmonic modes at Γ. One soft mode can dominate that part in a cell.", "known_error": "These weren't themselves checked against measurements. In 356 oxide cells both constants were a median 2% above those of a method in VASP, whose static constant erred by about 25% against measured oxides. That one was 1.6 to 1.8 times too high for five of nine films with much La or Zr, and only 0.4 to 0.6 of the four highest measured constants, those of Nb₂O₅, SrTa₂O₆, LaLuO₃ and a bismuth borate.", "electronic_dielectric_constant": 5.84, "static_dielectric_constant": 22.1, "mean_born_charges_e": {"Hf": 4.72, "Lu": 3.76, "N": -3.28, "O": -2.71}}, "notes_on_the_results": {"remarks": ["2 of the 6 melts showed Bragg peaks at first, and ended amorphous only when cooled again, faster."]}, "run_times": ["r²SCAN+rVV10 relaxation, perturbation theory with a field and Allen–Feldman sums in our DFT code (102 atoms): 1,125 s on 16 vCPUs (AMD EPYC)."]}